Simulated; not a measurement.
{"formula": "K3MnCr2Se6", "space_group": "C2/m", "property": "Bader charges", "method": {"name": "r²SCAN, with Bader's analysis of the density", "program": "our DFT code", "known_error": "In our tests on over 100 crystals, our DFT code's and VASP's mean charges of an element differed by 0.01 e in the median, and by about 0.3 e at most, in perchlorates, where our DFT code's match a calculation with all the electrons."}, "notes": ["Sites are numbered by element in the order of the structure's list, and are given only where an element's atoms differ by 0.05 e or more.", "A Bader charge is not an oxidation state: in a salt it's usually smaller, and in an alloy it also counts how the atoms share the space.", "Our own script averages the atoms' charges, and gives any maximum of the density on a bond between two like atoms of a non-metal or metalloid to those atoms.", "Electrons between the atoms, as in an electride, count as an atom's unless the density has a maximum there.", "The remaining notes are on the crystal's structure and ground state.", "Without a U, r²SCAN can turn an insulating sulfide or selenide with moments into a metal, as r²SCAN did GaV₄S₈ in our tests, though most such metals had no gap in HSE06 either.", "r²SCAN can give a metal moments that are too large, or that the real one lacks, and can choose the wrong order."], "caution": "The crystal's structure or ground state is in some doubt; see the notes after the results.", "structure": {"cell": {"a": 6.635, "b": 11.645, "c": 7.717, "beta": 106.22}, "sites": [["K", "2a", 0, 0, 0], ["K", "4g", 0, 0.3367, 0], ["Mn", "2d", 0, 0.5, 0.5], ["Cr", "4h", 0, 0.1684, 0.5], ["Se", "4i", 0.2263, 0, 0.6748], ["Se", "8j", 0.2319, 0.3283, 0.6855]], "relaxed_in": "r²SCAN", "starting_structure": "a calculated one from the Alexandria database"}, "values": {"mean_charges_e": {"K": 0.78, "Mn": 1.22, "Cr": 1.29, "Se": -1.03}, "charges_of_unlike_sites_e": {"Se1": -0.98, "Se2": -1.05}, "mean_basin_volumes_Å3": {"K": 20.9, "Mn": 11.8, "Cr": 11.2, "Se": 31.6}}, "ground_state": {"method": "r²SCAN", "program": "our DFT code", "energy_above_hull_meV_per_atom": 37, "magnetic_order": "ferromagnetic", "kind_of_order_is_decided_in_this_method": false}, "notes_on_the_results": {"notes": ["The remaining notes are on the crystal's structure and ground state.", "The magnetic order is undecided, since the lowest states are too close to rank with confidence.", "The ground state's Fermi level lies about 0.2 eV below a gap of about 0.8 eV, with 1 hole between them for every 12 atoms."]}, "run_times": {"this_property": ["Our DFT code, r²SCAN single point with Bader charges (12 atoms, 384 k-points, spin-polarised): 2.2 min on 16 vCPUs (Intel Xeon)."]}}